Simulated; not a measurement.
{"film": "W", "face": "W(110)", "precursor": "WBr5", "co_reactants": ["(CH3)3CNH2"], "about": "A calculated cycle of thermal atomic layer deposition (ALD), in growth on one face of the film itself, so it says nothing of nucleation on another material. Its values are calculated, and use a measurement only where they say so. The precursor and the process may never have been tried, and volatility wasn't calculated. * marks an adsorbed species, (g) a gas and (s) a solid. Formulas show which atoms are joined, and no multiple bonds.", "caveat": "In rev-vdW-DF2's tests of this slab with Cl, CO and an adatom, a finer k-mesh than the energies' moved an energy of adsorption by up to 0.04 eV (2.1%), a wider cell (where the site was the same) by 0.010 eV (0.5%), and more held layers by 0.02 eV (0.8%), where the percentages are of those energies' mean size.", "series": ["Thermal ALD on W(110) with (CH3)3CNH2, in which the metal's precursor changes", "Thermal ALD on W(110) from WBr5, in which the co-reactant changes", "Thermal ALD from WBr5 and (CH3)3CNH2, in which the film or its face changes"], "conditions": "WBr5 at 10 Pa for 2 s, then (CH3)3CNH2 at 100 Pa for 10 s, each followed by 5 s in vacuum.", "method": {"slab": "The slab was cut from the crystal at rev-vdW-DF2's lattice (a = 3.172 Å), and is 6.7 Å thick, with its lowest 50% of atoms held.", "dft": "Plane-wave PAW DFT in our DFT code. Each adsorbed fragment and each step was calculated alone on a slab about 11 to 14 Å wide. Learned potentials proposed poses and paths, and rev-vdW-DF2 gave the structures and the adsorbates' harmonic vibrations. r²SCAN+rVV10, optB88-vdW and RPBE are single points on those. optB88-vdW is close kin to rev-vdW-DF2, so their agreement shows little. RPBE has no dispersion, and can leave a molecule unbound on those structures, which acts as a false barrier to its landing, so its kinetics means little for bulky precursors.", "network": "The steps were listed by rule: the loss of each ligand, the scissions of small fragments, chosen transfers of H and of ligands, and the ways to volatile products. A step outside that list may be faster. A metal complex or silane that any of our cycles doses is taken only in the pose in which it lands, even where a step makes it on the face. Some have a form that is lower by 0.2 to about 2 eV, so such a step can be far too slow. A larger ligand breaks down only by the one or two routes that a rough search with the learned potential PET-MAD found easiest, and takes H in one order. That choice matters: for one Ru precursor, adding other cycles' carbon fragments cut the growth 7 to 600 times, and the precursor's own deposition thousands of times.", "rates": "Harmonic transition-state theory, on the adsorbates' own modes less a saddle's lowest, with those under 50 cm⁻¹ raised to that, and ideal gases with their full entropy. There's no tunnelling, and equivalent paths count once. Diffusion and a molecule's landing in its adsorbed state are assumed to have no barrier. An atom joins or leaves a solid, with no barrier, as a bare adatom. On a flat face a lone one usually lies well above the solid, so the last ligand may leave more easily at a real step or island. A metal atom can also do so with one of the face's O, as at a kink, and in a further run with one halogen. Either can give etching, which may or may not be real. Where DFT's layers of a compound film's own elements, or of Al or Zn, gather into islands, atoms also pass straight between those and the solids, which can speed etching as well as growth, though a step's values are a lone adatom's. Other atoms first have to leave theirs.", "simulation": "Our own mean-field rate equations, with 15 sites a nm² and nothing fitted to measurements, ran from the clean face for up to 100 cycles. Residues can go on building up for thousands, so even a growth that isn't marked as still changing may later fall, or stop. By-products never return, one with a metal, Si or B but no C or H leaves no faster than its vapour pressure in that functional allows (where it isn't also a reactant, and the calculated solids and 100 Pa of O2 can make it up; RPBE's is often many powers of ten above the others', and can give false etching), and the face keeps its structure. In a cycle, residues stay on top and block the face, and a solid that their chemical potentials favour is only noted. The precursor was also run by itself, on the steps that all its cycles on this face share, and once more with its metal's carbides, nitrides, oxides and phosphides free to grow and one atomic layer of the film within reach. Any carbon of its own can also become graphite, with no barrier, in a third such run, and in no other. In those three its own O, and its N except on a nitride, are crowded as its other fragments are. No other solid has a surface of its own, so the model can miss the growth of an oxide that ends a real window. The cycles ended sooner only where they repeated exactly, or were very slow to integrate. Any others are marked as still changing if their deposit varied by over 5% plus 0.005 atoms a nm² in the last 30, unless they swing. A swing's mean can depend on the time steps. Bare foreign adatoms that are under 1e-20 a site name no solid, unless the face also holds islands of them, or bare carbon chains. A gas whose solids weren't calculated is assumed to have another halide's vapour pressure: WBr3 takes WCl3's and WBr4 takes WCl4's. In rev-vdW-DF2 at 300 °C, 37 pairs of one metal's like chlorides, bromides and iodides, of which at least one was under 100 Pa, differed by a mean 0.8 powers of ten (6% of the free energy of vaporisation), and Mo's and Rh's fluorides by up to 4.", "crowding": "A fragment's binding weakens as in DFT's layers of it, or of one with the same two or more atoms other than H, and steeply beyond the densest, which a small cell can make too sharp for a large ligand. Any other, and NH3, is raised by the layer's spreading pressure times its van der Waals footprint, and if it's volatile by at most its binding. Any attraction in DFT's layers is left out, unless single atoms gather into islands. A gas with a calculated vapour pressure counts as volatile above 1e-4 Pa, a sharp switch that can itself start or stop the growth. Only this cycle's own layers lend their curves, so another cycle on this face may crowd the same fragment differently. A molecule that may lie on top of the layer takes almost no room, so one that evaporates slowly can pile up past a layer. A metal complex's saddle is raised as its reactants are, and any other by the mean of its two sides. There are no hydrogen bonds between unlike species, so NH3 and H2O are hindered too much. In 5678 of our rev-vdW-DF2 calculations of a fragment or a saddle in a layer of another, made after this rule was chosen, the mean rise was 0.52 eV, and 0.80 eV by this rule, whose mean error was 0.50 eV (77% of the rises' mean size). 40% of those layers were of O, CO, Cl or F, and 75% on pure metals. A full layer can jam, since a step's products need their whole size in it, which can give a false lack of growth. Growth can be very sensitive to those sizes: making one residue 7% smaller cut one cycle's a hundredfold, and giving fragments that differ only in H their own sizes, in place of one, moved some onsets by over 200 K, in several functionals alike. The model also assumes that H crowds only H, that bare metal atoms crowd only each other, that a co-reactant's own O, N, halogen, Si, B, Al or Zn species crowd only each other (but for O beside a halide or oxide precursor), and that all the rest crowd each other. In DFT's layers those groups do crowd each other. The assumption stands in for a real layer's defects and for reactions on top of it, so the groups' amounts can add up to more than a real face holds. One further run has a single group. Where a layer was calculated in two cells, and its lone fragment binds more strongly in the wider one than in the narrower, that gain is left out, as is any smaller repulsion."}, "checks_against_measurements": ["This model missed our pass mark against published processes (70% of each outcome right, and temperatures within 50 K, better than guessing their median and 75% in order). So did an earlier version, whose cases guided its changes. It ran at its own doses, on flat faces, and is fitted to no case, but wasn't built blind to any. Growth counted, self-limited or not, at any temperature that the paper tried, unless one foreign solid stayed favoured. The figures are rev-vdW-DF2's. Its new cases are too few for a pass. Of 6 processes that grew the metal, it grew it in 3, but all of those are just old cases with one more dose. In 6 that grew an oxide or a nitride, it grew no metal, but nothing else either. For 7 precursors, its temperatures of decomposition were a mean 219 K from the published ones (42% of the absolute temperature; +162 K with its sign), or 120 K (23%; +40 K) if their carbon can become graphite, against 85 K for guessing their median. Many of the published ones are only upper bounds, and one is disputed. On the old cases, which are no test of the changes, it grew the metal in 19 of the 24 that did (RPBE in 4, and rev-vdW-DF2 in 2 if every adsorbate crowds every other), and wrongly in 3 of the 11 that didn't. It was off by 78 K (16%; +58 K) in 18 lowest reported temperatures of growth, against 47 K for guessing, and by 267 K (50%; +255 K) in 8 of decomposition, or 126 K (24%; +37 K) with graphite, against 86 K. Temperatures outside 50 to 650 °C count as those ends, and without graphite 9 of the 15 precursors didn't decompose below 650 °C. Most of the processes that grew the metal burn the ligands of Ru, Rh or Ir, and none confirms the model's growth from a chloride, or of a silicide or an aluminide.", "The model also missed our pass mark on published processes for Co, Cu, Ni, Pt, W and four nitrides, with no silicide or aluminide among them. They were listed beforehand, but the model was then changed after runs on closely related cycles, and a few weren't calculated. In rev-vdW-DF2 it grew the metal in 13 of 15 that did (7 if every adsorbate crowds every other, and 4 in RPBE), though two of those were only a Cu precursor's own decomposition. The count stayed at 13 until more of nitrogen's steps were added, which made it 14, but that came after these results had been seen, so the gain is no test. It grew the metal in just 2 of 12 more that had been set aside as poorer tests. It grew a conducting nitride in 2 of 10 that did, and only from 450 °C. Of 28 that gave an oxide, another nitride or nothing, it wrongly grew the conductor in 11 (4 with that crowding), and nothing in 14. With O₂ or O₃ as the only co-reactant, all 12 processes of Co, Cu, Ni and W really gave oxides, but it gave the metal in 7. It was off by a mean 122 K (23% of the absolute temperature; +89 K with its sign) in 11 lowest reported temperatures of growth, most of all on the nitrides, against 79 K for guessing their median. In 11 temperatures of decomposition, many only bounds and none on Cu or Ni, it was off by 264 K (51%; +264 K), or 135 K (26%; +84 K) with graphite, against 66 K. Those figures count as 650 °C the 2 that didn't grow below that, and the 7 that didn't decompose (1 with graphite).", "Against the tabulated enthalpies of 26 whole reactions of 12 precursors (halides, carbonyls and RuO₄), for each molecule of precursor, the mean absolute error was 1.57 eV (47% of the mean size) in rev-vdW-DF2, 1.59 (47%) in r²SCAN+rVV10, 1.94 (57%) in optB88-vdW and 1.76 (52%) in RPBE. Every one was too far uphill in every method, so the methods' spread doesn't show this error. VASP repeated three of them in all but RPBE, and was a further 0.05 to 0.36 eV uphill (2% to 13% of the error). In rev-vdW-DF2, 93 differences between them of over 0.3 eV (5.1 on average) were 15% off, and 95% had the right sign. So rev-vdW-DF2 missed our pass mark (0.5 eV and 15%). For 3 that burn two precursors' ligands, the mean absolute error was 5.53 eV (8.9% of the mean size) in rev-vdW-DF2, 4.46 (7.1%) in r²SCAN+rVV10, 5.67 (9.1%) in optB88-vdW and 4.88 (7.8%) in RPBE. So rev-vdW-DF2 missed our pass mark (the same).", "Against 15 barriers of small molecules on Ru, Rh, Ir and NiAl, derived from measurements (three are those of functionals that match molecular beams, one of them RPBE), the mean absolute error was 0.41 eV (46% of the mean size) in rev-vdW-DF2, 0.50 (55%) in r²SCAN+rVV10, 0.35 (39%) in optB88-vdW and 0.16 (18%) in RPBE. On average rev-vdW-DF2 put the 7 from the gas 0.56 eV (77%) too low, the 5 splittings on the surface 0.29 eV (31%) too low and the 3 recombinations 0.28 eV (22%) too high. In rev-vdW-DF2, 29 differences between them of over 0.2 eV (0.87 on average) were 58% off, and 86% had the right sign. So rev-vdW-DF2 missed our pass mark (0.2 eV and 25%, with differences under 50% off and 85% right in sign). RPBE met it. Trends between faces are barely tested. No measured case had a halogen, a precursor or a large ligand, or was on Mo or a silicide.", "Against 9 binding energies of H, O and small molecules on Ru, Rh and Ir, derived from measurements, the mean absolute error was 0.33 eV (29% of the mean size) in rev-vdW-DF2, 0.49 (43%) in r²SCAN+rVV10, 0.33 (29%) in optB88-vdW and 0.29 (25%) in RPBE. In rev-vdW-DF2, all of them were too strong. RPBE's error is mostly that of NH₃ and two alkanes, which it binds too weakly or not at all. In rev-vdW-DF2, 7 differences between them of over 0.2 eV (0.61 on average) were 25% off, and 100% had the right sign. So rev-vdW-DF2 missed our pass mark (0.2 eV and 25%, with differences under 50% off and 85% right in sign). Trends between faces are barely tested. No measured case had a halogen, a precursor or a large ligand, or was on Mo or a compound."], "this_network": {"fragments": 66, "steps": {"with a saddle": 97, "with an estimated top": 3, "dropped, since a fragment of theirs falls apart by itself": 3}, "layers": 12}, "how_steps_are_given": "Each functional's list is the reaction energy and the barrier (electronic, in eV), and log10 of the rate constant per second at 200, 300 and 400 °C. All are for the bare face, and count from reactants that lie apart, so crowding changes them. A rate is the constant times each reactant's coverage, and a landing's is for one site at its dose's pressure. The bonds and the prefactor are rev-vdW-DF2's, and the prefactor goes with the electronic barrier at 300 °C. The lists of fastest steps rank only scissions, chosen transfers and desorption, and not additions or most other reverse steps, which may be faster.", "cycle": {"simulation": "rev-vdW-DF2's at 400 °C", "outcome": "no growth of W", "route": "A closed route for one unit of film, which doesn't run at any useful rate. It's pieced together from the commonest steps in any of that simulation's cycles, with a preference for taking up a co-reactant and for ordinary by-products.", "net": {"reaction": "WBr5(g) + 15/17 (CH3)3CNH2(g) → W(s) + 20/17 CH3CCH(g) + 0.4412 N2(g) + 5 HBr(g)", "electronic energy, and free energy at 200, 300 and 400 °C with each gas at 1 bar, in eV": {"rev-vdW-DF2": [5.05, 1.12, 0.44, -0.23], "r²SCAN+rVV10": [5.53, 1.59, 0.92, 0.25], "optB88-vdW": [5.3, 1.36, 0.69, 0.02], "RPBE": [4.38, 0.44, -0.23, -0.9]}, "agreement": "The functionals disagree on the sign at 300 °C, where they differ by up to 1.15 eV, or 202% of its mean size.", "by_other_methods": {"about": "Enthalpy at 298 K, partly from measurement. The gases and the solid's free atoms are in each method, in Gaussians, with rev-vdW-DF2's vibrations. The atoms condense by their elements' measured enthalpies of sublimation (CRC Handbook, 2000), and a compound forms from its elements in rev-vdW-DF2. It has no spin–orbit coupling, whose lowering of a heavy atom would put deposition further downhill. No rate or simulation uses it. Against the tabulated enthalpies of 12 reductions of gaseous halides and oxides by H₂, the mean absolute error was 0.46 eV (20% of the mean size) in ωB97M-V, 0.55 (23%) in ωB97M(2) and 0.35 (15%) in CCSD(T). So ωB97M-V missed our pass mark (0.5 eV and 15%). On the 26 reactions by which the slabs' methods were checked, the mean absolute error was 0.72 eV (21% of the mean size) in ωB97M-V, 0.85 (25%) in ωB97M(2) and 0.32 (9.4%) in CCSD(T). On the 3 that burn ligands, the mean absolute error was 1.68 eV (2.7% of the mean size) in ωB97M-V, 1.68 (2.7%) in ωB97M(2) and 0.32 (2.1%) in CCSD(T) (on the 1 that gave a value). No scored case had Rh or Ir.", "enthalpy_at_25_°C_eV": {"CCSD(T)": 3.63, "ωB97M-V": 3.4, "ωB97M(2)": 4.18}}}, "doses": [{"dose": "WBr5", "sum": "WBr5(g) → W(s) + 5 Br*", "steps": [{"step": "WBr5(g) → WBr5*", "rev-vdW-DF2": [-6.15, 0.0, 3.5, 3.5, 3.4], "r²SCAN+rVV10": [-6.75, 0.0, 3.5, 3.5, 3.4], "optB88-vdW": [-5.93, 0.0, 3.5, 3.5, 3.4], "RPBE": [-3.9, 0.0, 3.5, 3.5, 3.4]}, {"step": "WBr5* → WBr2* + 3 Br*, with no saddle by assumption", "note": "Many starts of WBr5* fell apart as they relaxed on the learned potential PET-MAD, so the simulation lets it split and rejoin with no saddle, beside any path that has one. DFT didn't test that.", "reaction_energy_eV": {"rev-vdW-DF2": -2.55, "r²SCAN+rVV10": -2.72, "optB88-vdW": -2.51, "RPBE": -2.64}}, {"step": "WBr2* → WBr* + Br*", "rev-vdW-DF2": [0.02, 0.46, 7.9, 8.7, 9.3], "r²SCAN+rVV10": [-0.11, 0.44, 8.1, 8.9, 9.5], "optB88-vdW": [0.03, 0.49, 7.5, 8.4, 9.1], "RPBE": [-0.17, 0.55, 7.0, 8.0, 8.7], "bonds_at_the_saddle": "W–Br 2.93 Å", "log10_prefactor": 12.8}, {"step": "WBr* → W* + Br*", "rev-vdW-DF2": [-0.19, 0.23, 10.0, 10.4, 10.7], "r²SCAN+rVV10": [-0.2, 0.29, 9.4, 9.9, 10.3], "optB88-vdW": [-0.12, 0.26, 9.7, 10.2, 10.5], "RPBE": [0.14, 0.54, 6.8, 7.7, 8.4], "bonds_at_the_saddle": "W–Br 2.94 Å", "log10_prefactor": 12.5}, {"step": "W* → W(s)", "reaction_energy_eV": {"rev-vdW-DF2": -1.3, "r²SCAN+rVV10": -1.36, "optB88-vdW": -1.22, "RPBE": -1.2}}]}, {"dose": "(CH3)3CNH2", "sum": "15/17 (CH3)3CNH2(g) + 5 Br* → 20/17 CH3CCH(g) + 0.4412 N2(g) + 5 HBr(g)", "steps": [{"step": "(CH3)3CNH2(g) → (CH3)3CNH2*", "times": "15/17", "rev-vdW-DF2": [-1.41, 0.0, 5.0, 4.9, 4.9], "r²SCAN+rVV10": [-1.6, 0.0, 5.0, 4.9, 4.9], "optB88-vdW": [-1.46, 0.0, 5.0, 4.9, 4.9], "RPBE": [-0.43, 0.0, 4.7, 4.2, 3.8]}, {"step": "(CH3)3CNH2* → CH3C(CH2)(CH3)NH2* + H*", "times": "15/17", "rev-vdW-DF2": [-0.66, 0.59, 7.3, 8.1, 8.7], "r²SCAN+rVV10": [-0.83, 0.58, 7.4, 8.2, 8.8], "optB88-vdW": [-0.55, 0.68, 6.3, 7.3, 8.1], "RPBE": [-0.38, 0.79, 5.1, 6.4, 7.2], "bonds_at_the_saddle": "C–H 1.50 Å", "log10_prefactor": 13.3}, {"step": "CH3C(CH2)(CH3)NH2* → CH3C(CH)(CH3)NH2* + H*", "times": "15/17", "rev-vdW-DF2": [-0.73, 0.48, 9.4, 10.0, 10.5], "r²SCAN+rVV10": [-0.89, 0.46, 9.6, 10.2, 10.7], "optB88-vdW": [-0.65, 0.57, 8.4, 9.2, 9.8], "RPBE": [-0.62, 0.61, 8.0, 8.9, 9.6], "bonds_at_the_saddle": "C–H 1.51 Å", "log10_prefactor": 14.3}, {"step": "CH3C(CH)(CH3)NH2* → CH3C(C)(CH3)NH2* + H*", "times": "15/17", "rev-vdW-DF2": [-0.72, 0.24, 11.4, 11.8, 12.0], "r²SCAN+rVV10": [-0.89, 0.24, 11.4, 11.8, 12.0], "optB88-vdW": [-0.69, 0.25, 11.3, 11.6, 11.9], "RPBE": [-0.77, 0.25, 11.3, 11.6, 11.8], "bonds_at_the_saddle": "C–H 1.63 Å", "log10_prefactor": 13.8}, {"step": "CH3C(C)(CH3)NH2* → CH3C(C)CH3* + NH2*", "times": "15/17", "rev-vdW-DF2": [-0.57, 0.83, 5.5, 6.9, 7.9], "r²SCAN+rVV10": [-0.58, 0.83, 5.4, 6.9, 7.9], "optB88-vdW": [-0.59, 0.82, 5.5, 6.9, 7.9], "RPBE": [-0.51, 0.93, 4.4, 6.0, 7.2], "bonds_at_the_saddle": "C–N 1.96 Å", "log10_prefactor": 14.2}, {"step": "CH3C(C)CH3* → CH3C(C)CH2* + H*", "times": "15/17", "rev-vdW-DF2": [-0.7, 0.48, 8.7, 9.3, 9.8], "r²SCAN+rVV10": [-0.88, 0.4, 9.4, 10.0, 10.4], "optB88-vdW": [-0.57, 0.57, 7.6, 8.5, 9.1], "RPBE": [-0.53, 0.63, 7.1, 8.0, 8.7], "bonds_at_the_saddle": "C–H 1.44 Å", "log10_prefactor": 13.5}, {"step": "CH3C(C)CH2* → CH3C(C)CH* + H*", "times": "15/17", "rev-vdW-DF2": [-0.56, 0.4, 10.4, 10.9, 11.3], "r²SCAN+rVV10": [-0.77, 0.4, 10.3, 10.9, 11.3], "optB88-vdW": [-0.49, 0.43, 10.1, 10.7, 11.1], "RPBE": [-0.58, 0.38, 10.6, 11.1, 11.5], "bonds_at_the_saddle": "C–H 1.53 Å", "log10_prefactor": 14.4}, {"step": "CH3C(C)CH* → CH3CC* + CH*", "times": "15/17", "rev-vdW-DF2": [-1.24, 0.39, 8.7, 9.4, 9.9], "r²SCAN+rVV10": [-1.44, 0.39, 8.7, 9.4, 9.9], "optB88-vdW": [-1.21, 0.42, 8.4, 9.1, 9.7], "RPBE": [-1.23, 0.49, 7.7, 8.6, 9.2], "bonds_at_the_saddle": "C–C 1.84 Å", "log10_prefactor": 12.8}, {"step": "NH2* → NH* + H*", "times": "15/17", "rev-vdW-DF2": [-0.98, 0.58, 9.0, 9.8, 10.3], "r²SCAN+rVV10": [-1.17, 0.51, 9.7, 10.3, 10.8], "optB88-vdW": [-0.92, 0.66, 8.1, 9.0, 9.7], "RPBE": [-0.89, 0.66, 8.2, 9.1, 9.7], "bonds_at_the_saddle": "N–H 1.23 Å", "log10_prefactor": 14.8}, {"step": "CH* → C* + H*", "times": "10/17", "rev-vdW-DF2": [0.11, 1.28, 0.6, 2.8, 4.4], "r²SCAN+rVV10": [0.01, 1.27, 0.7, 2.9, 4.4], "optB88-vdW": [0.17, 1.33, 0.1, 2.3, 4.0], "RPBE": [0.25, 1.32, 0.2, 2.5, 4.1], "bonds_at_the_saddle": "C–H 1.58 Å", "log10_prefactor": 14.1}, {"step": "NH* → H* + N*", "times": "15/17", "rev-vdW-DF2": [-0.22, 1.24, 1.7, 3.7, 5.2], "r²SCAN+rVV10": [-0.34, 1.28, 1.3, 3.4, 4.9], "optB88-vdW": [-0.2, 1.29, 1.2, 3.3, 4.8], "RPBE": [-0.24, 1.24, 1.7, 3.7, 5.2], "bonds_at_the_saddle": "N–H 1.36 Å", "log10_prefactor": 14.7}, {"step": "Br* + H* → HBr*", "times": "5", "rev-vdW-DF2": [2.5, 2.52, -13.0, -8.4, -5.1], "r²SCAN+rVV10": [2.79, 2.8, -16.0, -10.8, -7.1], "optB88-vdW": [2.44, 2.51, -12.9, -8.2, -5.0], "RPBE": [2.34, 2.49, -12.7, -8.1, -4.8], "bonds_at_the_saddle": "Br–H 1.53 Å", "log10_prefactor": 13.8}, {"step": "HBr* → HBr(g)", "times": "5", "rev-vdW-DF2": [0.45, 0.45, 10.1, 10.8, 11.3], "r²SCAN+rVV10": [0.53, 0.53, 9.3, 10.1, 10.7], "optB88-vdW": [0.45, 0.45, 10.0, 10.7, 11.2], "RPBE": [0.0, 0.0, 13.0, 13.1, 13.1], "log10_prefactor": 14.7}, {"step": "2 C* → C2*", "times": "5/17", "rev-vdW-DF2": [-0.17, 1.71, -4.8, -1.7, 0.5], "r²SCAN+rVV10": [-0.07, 1.87, -6.5, -3.1, -0.7], "optB88-vdW": [-0.24, 1.65, -4.1, -1.1, 1.0], "RPBE": [-0.37, 1.5, -2.5, 0.2, 2.2], "bonds_at_the_saddle": "C–C 2.04 Å", "log10_prefactor": 13.4}, {"step": "C2* + CH* → CHCC*", "times": "5/17", "rev-vdW-DF2": [1.25, 1.59, -3.8, -0.8, 1.2], "r²SCAN+rVV10": [1.45, 1.79, -5.9, -2.6, -0.3], "optB88-vdW": [1.28, 1.62, -4.1, -1.1, 1.0], "RPBE": [1.31, 1.65, -4.5, -1.4, 0.7], "bonds_at_the_saddle": "C–C 1.90 Å", "log10_prefactor": 13.1}, {"step": "CHCC* + H* → CH2CC*", "times": "5/17", "rev-vdW-DF2": [0.29, 1.09, 1.7, 3.8, 5.2], "r²SCAN+rVV10": [0.48, 1.2, 0.6, 2.8, 4.4], "optB88-vdW": [0.18, 1.1, 1.7, 3.7, 5.2], "RPBE": [0.15, 1.09, 1.8, 3.8, 5.2], "bonds_at_the_saddle": "C–H 1.43 Å", "log10_prefactor": 13.4}, {"step": "CH2CC* + H* → CH3CC*", "times": "5/17", "rev-vdW-DF2": [-0.13, 0.59, 6.7, 7.9, 8.7], "r²SCAN+rVV10": [-0.05, 0.67, 5.8, 7.1, 8.0], "optB88-vdW": [-0.18, 0.62, 6.4, 7.6, 8.4], "RPBE": [-0.23, 0.61, 6.5, 7.6, 8.5], "bonds_at_the_saddle": "C–H 1.62 Å", "log10_prefactor": 13.0}, {"step": "CH3CC* + H* → CH3CCH*", "times": "20/17", "rev-vdW-DF2": [0.02, 1.15, 1.6, 3.7, 5.2], "r²SCAN+rVV10": [0.12, 1.32, -0.3, 2.2, 3.9], "optB88-vdW": [0.0, 1.15, 1.6, 3.7, 5.2], "RPBE": [0.02, 1.18, 1.2, 3.4, 5.0], "bonds_at_the_saddle": "C–H 1.67 Å", "log10_prefactor": 13.8}, {"step": "CH3CCH* → CH3CCH(g)", "times": "20/17", "rev-vdW-DF2": [4.42, 4.42, -28.8, -20.7, -15.0], "r²SCAN+rVV10": [4.91, 4.91, -34.0, -25.0, -18.7], "optB88-vdW": [4.23, 4.23, -26.8, -19.1, -13.6], "RPBE": [3.52, 3.52, -19.2, -12.8, -8.3], "log10_prefactor": 18.1}, {"step": "2 N* → N2*", "times": "0.4412", "rev-vdW-DF2": [2.17, 2.52, -13.3, -8.6, -5.3], "r²SCAN+rVV10": [2.31, 2.74, -15.6, -10.6, -7.0], "optB88-vdW": [2.24, 2.54, -13.4, -8.8, -5.5], "RPBE": [2.15, 2.49, -12.9, -8.3, -5.1], "bonds_at_the_saddle": "N–N 1.79 Å", "log10_prefactor": 13.5}, {"step": "N2* → N2(g)", "times": "0.4412", "rev-vdW-DF2": [1.7, 1.7, -1.6, 1.5, 3.6], "r²SCAN+rVV10": [2.02, 2.02, -5.1, -1.4, 1.2], "optB88-vdW": [1.55, 1.55, 0.0, 2.8, 4.8], "RPBE": [0.9, 0.9, 6.9, 8.5, 9.7], "log10_prefactor": 16.4}]}]}, "competing_reactions": {"fastest_steps_of_each_reactant_and_ligand": {"WBr5*": [{"step": "WBr5* → WBr2* + 3 Br*, with no saddle by assumption", "values": "as above"}, {"step": "WBr5* → WBr4* + Br*", "note": "In DFT further bonds parted beyond its top.", "rev-vdW-DF2": [-1.13, 0.02, 12.1, 12.1, 12.1], "r²SCAN+rVV10": [-1.24, 0.02, 12.1, 12.1, 12.1], "optB88-vdW": [-1.11, 0.03, 12.0, 12.0, 12.1], "RPBE": [-1.01, 0.05, 11.8, 11.9, 12.0], "bonds_at_the_saddle": "W–Br 2.79 Å", "log10_prefactor": 12.3}, {"step": "WBr5* → WBr5(g)", "rev-vdW-DF2": [6.15, 6.15, -46.5, -35.2, -27.4], "r²SCAN+rVV10": [6.75, 6.75, -52.9, -40.5, -31.9], "optB88-vdW": [5.93, 5.93, -44.2, -33.3, -25.8], "RPBE": [3.9, 3.9, -22.5, -15.5, -10.6], "log10_prefactor": 18.8}], "(CH3)3CNH2*": [{"step": "(CH3)3CNH2* → CH3C(CH2)(CH3)NH2* + H*", "values": "as above"}, {"step": "(CH3)3CNH2* → (CH3)3CNH2(g)", "rev-vdW-DF2": [1.41, 1.41, 2.7, 5.2, 6.9], "r²SCAN+rVV10": [1.6, 1.6, 0.7, 3.5, 5.5], "optB88-vdW": [1.46, 1.46, 2.2, 4.7, 6.5], "RPBE": [0.43, 0.43, 13.0, 13.1, 13.1], "log10_prefactor": 17.6}]}, "the_precursor_alone": {"about": "One dose and purge of the precursor on the clean face at 400 °C, in rev-vdW-DF2's simulation.", "gases_given_off_less_taken_up_per_nm2": {"WBr5(g)": -1800, "WBr4(g)": 1800, "Br2(g)": 890, "Br(g)": 0.23}, "left_on_each_nm2": {"Br*": 8.7}, "doubt": "For its gases to leave at 400 °C, the model's crowding has to weaken their binding: WBr4's by at least 3.2 eV, Br2's by at least 3.0 eV and Br's by at least 1.8 eV. On a real face they may stay, or react in another way.", "one_of_its_routes": "WBr5(g) → WBr4(g) + 1/2 Br2(g)", "steps": [{"step": "WBr5(g) → WBr5*", "values": "as above"}, {"step": "WBr5* → WBr4* + Br*", "values": "as above"}, {"step": "WBr4* → WBr4(g)", "rev-vdW-DF2": [5.88, 5.88, -43.3, -32.6, -25.1], "r²SCAN+rVV10": [6.17, 6.17, -46.4, -35.1, -27.2], "optB88-vdW": [5.68, 5.68, -41.2, -30.8, -23.6], "RPBE": [3.65, 3.65, -19.6, -13.0, -8.4], "log10_prefactor": 19.1}, {"step": "2 Br* → Br2(g)", "times": "1/2", "note": "No minimum was found for Br2*, whose pieces stand for it.", "rev-vdW-DF2": [5.32, 5.32, -40.1, -30.3, -23.5], "r²SCAN+rVV10": [5.9, 5.9, -46.3, -35.5, -27.9], "optB88-vdW": [5.25, 5.25, -39.3, -29.7, -23.0], "RPBE": [4.37, 4.37, -29.9, -22.0, -16.4], "log10_prefactor": 16.4}]}, "by_thermodynamics": {"about": "Each reactant's most favourable overall reaction by itself or with the film, whatever its rate, among the calculated solids and this network's gases, by rev-vdW-DF2's free energy at 300 °C.", "WBr5": "none", "(CH3)3CNH2": {"reaction": "6 W(s) + (CH3)3CNH2(g) → W2N(s) + 4 WC(s) + 11/2 H2(g)", "electronic energy, and free energy at 200, 300 and 400 °C with each gas at 1 bar, in eV": {"rev-vdW-DF2": [-0.35, -3.87, -4.34, -4.81], "r²SCAN+rVV10": [0.3, -3.22, -3.69, -4.16], "optB88-vdW": [-0.29, -3.8, -4.27, -4.75], "RPBE": [1.54, -1.97, -2.44, -2.92]}, "agreement": "The functionals agree on the sign at 300 °C, where they differ by up to 1.90 eV, or 52% of its mean size."}}, "decomposition_in_the_gas": {"method": "Single points in Gaussian bases in our DFT code, on PBE0-D3(BJ) structures, for the single steps that a search with the learned potential OrbMol-v2 found likeliest. Saddles have transition-state theory's rates, and bonds that break without one a ceiling, from rejoining at every collision. The rates are for 10 Pa of the vapour in 100 Pa of N2, and are forward ones alone, so less is lost where the products rejoin. Surfaces, chains and routes of several steps aren't counted, and can be far faster. Against 5 measured rates of silanes' and aluminium alkyls' eliminations at high pressure, the rates were off by a mean factor of 18.1 in ωB97M-V, 19.8 in PBE0-D3(BJ) and 86.0 in r²SCAN-D4. As free-energy barriers, in ωB97M-V, 8 differences between them of over 0.2 eV (0.68 on average) were 29% off, and 100% had the right sign. So ωB97M-V missed our pass mark (tenfold, with differences under 50% off and 85% right in sign). No transition metal's rate was checked, nor the slowing at low pressure. These rates aren't in the simulation.", "WBr5": {"fastest_at_400_°C": "WBr5 → WBr4 + Br", "log10 of a ceiling on the calculated channels' forward rate per second at 200, 300 and 400 °C": {"ωB97M-V": [-2.6, 0.2, 1.9], "PBE0-D3(BJ)": [-5.3, -1.8, 0.4], "r²SCAN-D4": [-6.3, -2.6, -0.2], "ωB97M(2)": [-5.9, -2.2, 0.1], "CCSD(T)": [-4.8, -1.4, 0.7]}}, "(CH3)3CNH2": {"fastest_at_400_°C": "(CH3)3CNH2 → CH3C(CH3)NH2 + CH3", "log10 of a ceiling on the calculated channels' forward rate per second at 200, 300 and 400 °C": {"ωB97M-V": [-17.9, -11.6, -7.0], "PBE0-D3(BJ)": [-16.1, -9.9, -5.6], "r²SCAN-D4": [-13.8, -7.9, -3.9], "ωB97M(2)": [-18.6, -12.3, -7.6], "CCSD(T)": [-18.3, -11.8, -7.1]}}}}, "simulated_growth": {"about": "Simulated every 25 °C. Growth is the metal's atoms a nm² in the last cycle, and counts from 0.15. It's unlimited, as in chemical vapour deposition, if it's over 30 or if a dose of the precursor by itself still deposits over a quarter as much after 200 to 1,900 s of it, on the shared steps, which lack any traps or routes that this cycle's add. That deposit may then still be changing, by tenfold or more. What one reactant deposits otherwise is named at about that share, and etching is a net loss of the metal. Such rates assume an endless supply of gas. Self-limited growth needn't be saturated, since the cycle may clear the residues that stop a reactant by itself. A window is where growth is self-limited, the metal's share of the deposit is within 9 at.% of the film's, the precursor doesn't go on depositing with its residues, and no foreign solid is named. One is named only if it's favoured at the end of every dose (in unlimited growth, of the precursor's), among the elements and the incomplete set of compounds, nearly all binary, that were calculated. The face also has to hold over one atom a nm² of each of its foreign elements, even if only in whole ligands, so a solid may be favoured within a window too. Of several, the one that gains most for each of its atoms is named, though another may be more stable. All four functionals put every checked deposition from a halide, a carbonyl or RuO4 too far uphill, by about half of its enthalpy's mean size, so a lack of growth, or etching, may be false even where they agree.", "doubt": "WBr4 (which is assumed to be as volatile as WCl4) leaves as fast as its vapour pressure in the model allows at 150 °C in rev-vdW-DF2; 200 °C in optB88-vdW. That rate is an upper bound, and the pressure can be several powers of ten off, so any etching, onset or end of growth there is unsure. Up to 400 °C the film is etched as WBr4 (which is assumed to be as volatile as WCl4) in only some functionals (375 to 400 °C in RPBE), so that may be their error.", "rev-vdW-DF2": {"outcomes": {"50 to 425 °C": "no growth of W", "450 to 475 °C": "unlimited growth", "500 °C": "unlimited growth, with solid C favoured", "525 to 650 °C": "no growth of W, with solid WC favoured"}, "°C": [100, 150, 200, 250, 300, 350, 400], "W in a cycle": [0, 0, 0, 0, 0, 0, 0], "W from the precursor alone": [0, 0, 0, 0, 0, 0, 0], "still_changing_in_the_last_cycle": "525 to 600 °C", "at_400_°C_where_the_cycles_give_no_growth": {"left_on_each_nm2": {"Br*": 8.4}, "most_limiting_step": "2 Br* → Br2(g), in the dose and purge of WBr5. Its barrier on the bare face is 5.32 eV. Made ten times faster both ways, it raises the growth a few cycles later from 0.0028 to 0.14, the most of 5 tried that pile up no residue. Over the last 20 of 200 more cycles the mean growth is 0.14 with that haste, and 0.0028 without."}}, "r²SCAN+rVV10": {"outcomes": {"50 to 500 °C": "no growth of W", "525 °C": "self-limited growth", "550 °C": "unlimited growth, with solid C favoured", "575 to 650 °C": "no growth of W, with solid WC favoured"}, "°C": [100, 150, 200, 250, 300, 350, 400], "W in a cycle": [0, 0, 0, 0, 0, 0, 0], "W from the precursor alone": [0, 0, 0, 0, 0, 0, 0], "still_changing_in_the_last_cycle": "575 to 600 °C", "at_400_°C_where_the_cycles_give_no_growth": {"left_on_each_nm2": {"Br*": 8.8}}}, "optB88-vdW": {"outcomes": {"50 to 475 °C": "no growth of W", "500 to 550 °C": "etching, with solid WC favoured", "575 °C": "no growth of W, with solid WC favoured", "600 to 650 °C": "no growth of W, with solid C favoured"}, "°C": [100, 150, 200, 250, 300, 350, 400], "W in a cycle": [0, 0, 0, 0, 0, -0.012, -0.1], "W from the precursor alone": [0, 0, 0, 0, 0, 0, -0.069], "still_changing_in_the_last_cycle": "500 to 575 °C", "at_400_°C_where_the_cycles_give_no_growth": {"left_on_each_nm2": {"Br*": 7.7}}}, "RPBE": {"outcomes": {"50 to 350 °C": "no growth of W", "375 to 625 °C": "etching", "650 °C": "etching, with solid WC favoured"}, "°C": [100, 150, 200, 250, 300, 350, 400], "W in a cycle": [0, 0, 0, -0.006, -0.02, -0.1, -1.4], "W from the precursor alone": [0, 0, 0, 0, -0.015, -0.1, -1.5], "still_changing_in_the_last_cycle": "600 to 625 °C", "at_350_°C_where_the_cycles_give_no_growth": {"left_on_each_nm2": {"Br*": 6.8}}}, "rev-vdW-DF2, if every adsorbate crowds every other": {"50 to 425 °C": "no growth of W", "450 to 500 °C": "unlimited growth", "525 °C": "no growth of W", "550 to 600 °C": "etching, with solid WC favoured", "625 to 650 °C": "no growth of W, with solid WC favoured"}, "rev-vdW-DF2, if a metal atom can join or leave the film with one halogen, as at a kink": {"50 to 450 °C": "no growth of W", "475 °C": "etching", "500 to 550 °C": "etching, with solid WC favoured", "575 to 650 °C": "no growth of W, with solid WC favoured"}}, "one_simulated_cycle": {"about": "Cycle 100 of rev-vdW-DF2's simulation at 400 °C, on each nm². Only the largest amounts are given.", "doses": [{"dose": "WBr5", "gases_given_off_less_taken_up": {"WBr5(g)": -1800, "WBr4(g)": 1800, "Br2(g)": 890, "Br(g)": 0.23}, "left_after_its_purge": {"Br*": 8.7}}, {"dose": "(CH3)3CNH2", "gases_given_off_less_taken_up": {"Br2(g)": 0.14, "Br(g)": 0.0077}, "left_after_its_purge": {"Br*": 8.4}}]}, "simulated_window_up_to_400_°C": {"rev-vdW-DF2": "none", "r²SCAN+rVV10": "none", "optB88-vdW": "none", "RPBE": "none", "agreement": "No functional has one.", "rev-vdW-DF2, if every adsorbate crowds every other": "none", "rev-vdW-DF2, if a metal atom can join or leave the film with one halogen, as at a kink": "none"}}